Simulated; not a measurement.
{"formula": "Tl2Mo9S11", "space_group": "R-3", "property": "plasma frequency and Fermi velocity", "method": {"name": "r²SCAN", "program": "The DFT code and BoltzTraP2 26.3.1", "known_error": "In our tests on 28 metals, its plasma frequencies missed the measured ones by 13% in the median and were mostly too high, most of all in the magnets Fe and FeSn, at 1.7 and 2.6 times the measured."}, "notes": ["BoltzTraP2 interpolated the bands from 332 irreducible k-points. The sums over the Fermi surface are at 300 K, without spin–orbit coupling. The plasma frequency is Drude's, unscreened. All electrons are taken to have one mean free path λ, which isn't calculated. Correlations that make electrons heavier are left out.", "These are the figures of the magnetic order that is given, and can change much with that order."], "caution": "The crystal's structure or ground state is in some doubt; see the notes after the results.", "structure": {"cell": {"a": 9.408, "c": 35.406}, "sites": [["Tl", "6c", 0, 0, 0.1673], ["Tl", "6c", 0, 0, 0.2697], ["Mo", "18f", 0.0095, 0.8414, 0.4693], ["Mo", "18f", 0.0128, 0.8462, 0.5949], ["Mo", "18f", 0.0117, 0.8423, 0.032], ["S", "6c", 0, 0, 0.0844], ["S", "6c", 0, 0, 0.3527], ["S", "18f", 0.019, 0.6401, 0.6399], ["S", "18f", 0.0189, 0.6421, 0.0777], ["S", "18f", 0.0203, 0.6492, 0.199]], "relaxed_in": "r²SCAN", "starting_structure": "a measured one from the Crystallography Open Database"}, "values": {"plasma_frequency_eV": 0.82, "rms_fermi_velocity_1e5_m_per_s": 1.22, "resistivity_times_mean_free_path_1e-16_ohm_m2": 98.5, "lowest_plasma_frequency_eV": 0.51, "highest_plasma_frequency_eV": 0.93, "resistivity_times_mean_free_path_along_best_axis_1e-16_ohm_m2": 77.5, "resistivity_times_mean_free_path_along_worst_axis_1e-16_ohm_m2": 215, "spin_polarisation_of_current_percent": 8}, "ground_state": {"method": "r²SCAN", "program": "dft", "energy_above_hull_meV_per_atom": 8, "magnetic_order": "ferromagnetic", "kind_of_order_is_decided_in_this_method": false}, "notes_on_the_results": {"notes": ["The plasma frequency is 0.93 eV in the ab plane and 0.51 along c, with a root mean square of 0.82.", "The resistivity times λ is 77.5 × 10⁻¹⁶ Ω m² in the ab plane and 215 along c, with a harmonic mean of 98.5.", "The mean plasma frequency is 0.60 eV for the majority spin and 0.55 eV for the minority spin, which add in squares. In these sums the two spins have 0.13 and 0.22 states per eV and atom, with root-mean-square velocities of 1.45 and 1.06 × 10⁵ m/s. With one relaxation time, the current's spin polarisation is 8%, in favour of the majority spin.", "The remaining notes are on the crystal's structure and ground state.", "The magnetic order is undecided, since the lowest states are too close to rank with confidence. DFT often gives a metal weak moments that the real one lacks, so this one's may not be real.", "The ground state's Fermi level lies about 0.4 eV below a gap of about 1.0 eV, with 6 holes between them for every 44 atoms."]}, "run_times": {"this_property": ["r²SCAN single point with band energies, 11 runs (44 atoms, 128 k-points, spin-polarised): from 78 s (bands at 43 k-points) to 6.5 min (bands at 160 k-points) on 16 vCPUs, summing to 51 min.", "BoltzTraP2, band interpolation and Boltzmann transport, 4 runs (44 atoms): from 3 s (21 bands, 112 irreducible k-points) to 4 s (21 bands, 332 irreducible k-points) on 4 vCPUs (AMD EPYC), summing to 15 s.", "Together these used 14 vCPU-hours."]}}